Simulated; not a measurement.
{"formula": "C12H22IPSi", "space_group": "P2_1", "property": "electric field gradients and quadrupole couplings", "method": {"name": "r²SCAN+rVV10", "program": "dft", "known_error": "In our tests on 74 crystals, 83 quadrupole couplings of various elements lay typically 10% from the measured ones, and within 25% four times in five, though small ones can be far off."}, "notes": ["The gradients are for atoms at rest. Vzz is the tensor's principal value of largest size. A coupling is the size of eQVzz/h, for the isotope's tabulated quadrupole moment Q (Stone, IAEA, INDC(NDS)-0833, 2021). A site's number counts its element's sites in the structure's order.", "Spin–orbit coupling is left out, which can move the gradients at and beside I. In our tests it moved some heavy elements' by next to nothing, and Bi's in Bi₂Se₃ by over half.", "Our tests had no ²H. Where water or a CH₃, NH₃ or NH₄ group turns, a measured coupling is an average, and can be far smaller.", "The remaining notes are on the crystal's structure and ground state.", "In a crystal of molecules, the gap in r²SCAN+rVV10 was typically 35 to 45% narrower than by G₀W₀ in our tests.", "With spin–orbit coupling a gap in r²SCAN+rVV10 is usually too narrow, so it needn't be nearer the real one than the gap without."], "caution": "Some of these results are doubtful; see the notes after them.", "values": {"sites": {"Si": {"Vzz_1e21_V_per_m2": 1.95, "asymmetry": 0.39}, "C1": {"Vzz_1e21_V_per_m2": -1.68, "asymmetry": 0.85}, "C2": {"Vzz_1e21_V_per_m2": 3.32, "asymmetry": 0.19}, "C3": {"Vzz_1e21_V_per_m2": 3.46, "asymmetry": 0.55}, "C4": {"Vzz_1e21_V_per_m2": 1.31, "asymmetry": 0.15}, "C5": {"Vzz_1e21_V_per_m2": -0.85, "asymmetry": 0.14}, "C6": {"Vzz_1e21_V_per_m2": 1.19, "asymmetry": 0.44}, "C7": {"Vzz_1e21_V_per_m2": -0.87, "asymmetry": 0.61}, "C8": {"Vzz_1e21_V_per_m2": -0.87, "asymmetry": 0.07}, "C9": {"Vzz_1e21_V_per_m2": 3.04, "asymmetry": 0.21}, "C10": {"Vzz_1e21_V_per_m2": 3.38, "asymmetry": 0.12}, "C11": {"Vzz_1e21_V_per_m2": 3.47, "asymmetry": 0.1}, "C12": {"Vzz_1e21_V_per_m2": 1.14, "asymmetry": 0.27}, "P": {"Vzz_1e21_V_per_m2": 0.73, "asymmetry": 0.85}, "H1": {"Vzz_1e21_V_per_m2": 2.62, "asymmetry": 0.02, "isotope": "2H", "quadrupole_coupling_size_MHz": 0.181, "highest_NQR_line_MHz": 0.136}, "H2": {"Vzz_1e21_V_per_m2": 2.82, "asymmetry": 0.09, "isotope": "2H", "quadrupole_coupling_size_MHz": 0.195, "highest_NQR_line_MHz": 0.151}, "H3": {"Vzz_1e21_V_per_m2": 2.65, "asymmetry": 0.02, "isotope": "2H", "quadrupole_coupling_size_MHz": 0.183, "highest_NQR_line_MHz": 0.138}, "H4": {"Vzz_1e21_V_per_m2": 2.89, "asymmetry": 0.01, "isotope": "2H", "quadrupole_coupling_size_MHz": 0.2, "highest_NQR_line_MHz": 0.15}, "H5": {"Vzz_1e21_V_per_m2": 2.83, "asymmetry": 0.03, "isotope": "2H", "quadrupole_coupling_size_MHz": 0.196, "highest_NQR_line_MHz": 0.148}, "H6": {"Vzz_1e21_V_per_m2": 2.9, "asymmetry": 0.02, "isotope": "2H", "quadrupole_coupling_size_MHz": 0.2, "highest_NQR_line_MHz": 0.151}, "H7": {"Vzz_1e21_V_per_m2": 2.75, "asymmetry": 0.02, "isotope": "2H", "quadrupole_coupling_size_MHz": 0.19, "highest_NQR_line_MHz": 0.143}, "H8": {"Vzz_1e21_V_per_m2": 2.87, "asymmetry": 0.02, "isotope": "2H", "quadrupole_coupling_size_MHz": 0.198, "highest_NQR_line_MHz": 0.15}, "H9": {"Vzz_1e21_V_per_m2": 2.76, "asymmetry": 0.02, "isotope": "2H", "quadrupole_coupling_size_MHz": 0.191, "highest_NQR_line_MHz": 0.144}, "H10": {"Vzz_1e21_V_per_m2": 2.63, "asymmetry": 0.01, "isotope": "2H", "quadrupole_coupling_size_MHz": 0.182, "highest_NQR_line_MHz": 0.137}, "H11": {"Vzz_1e21_V_per_m2": 2.76, "asymmetry": 0.03, "isotope": "2H", "quadrupole_coupling_size_MHz": 0.191, "highest_NQR_line_MHz": 0.145}, "H12": {"Vzz_1e21_V_per_m2": 2.92, "asymmetry": 0.03, "isotope": "2H", "quadrupole_coupling_size_MHz": 0.202, "highest_NQR_line_MHz": 0.153}, "H13": {"Vzz_1e21_V_per_m2": 2.61, "asymmetry": 0.03, "isotope": "2H", "quadrupole_coupling_size_MHz": 0.18, "highest_NQR_line_MHz": 0.136}, "H14": {"Vzz_1e21_V_per_m2": 2.89, "asymmetry": 0.05, "isotope": "2H", "quadrupole_coupling_size_MHz": 0.2, "highest_NQR_line_MHz": 0.152}, "H15": {"Vzz_1e21_V_per_m2": 2.74, "asymmetry": 0.02, "isotope": "2H", "quadrupole_coupling_size_MHz": 0.189, "highest_NQR_line_MHz": 0.143}, "H16": {"Vzz_1e21_V_per_m2": 2.85, "asymmetry": 0.03, "isotope": "2H", "quadrupole_coupling_size_MHz": 0.197, "highest_NQR_line_MHz": 0.149}, "H17": {"Vzz_1e21_V_per_m2": 2.84, "asymmetry": 0.02, "isotope": "2H", "quadrupole_coupling_size_MHz": 0.197, "highest_NQR_line_MHz": 0.148}, "H18": {"Vzz_1e21_V_per_m2": 2.85, "asymmetry": 0.02, "isotope": "2H", "quadrupole_coupling_size_MHz": 0.197, "highest_NQR_line_MHz": 0.149}, "H19": {"Vzz_1e21_V_per_m2": 2.78, "asymmetry": 0.06, "isotope": "2H", "quadrupole_coupling_size_MHz": 0.192, "highest_NQR_line_MHz": 0.147}, "H20": {"Vzz_1e21_V_per_m2": 2.74, "asymmetry": 0.03, "isotope": "2H", "quadrupole_coupling_size_MHz": 0.189, "highest_NQR_line_MHz": 0.143}, "H21": {"Vzz_1e21_V_per_m2": 2.82, "asymmetry": 0.04, "isotope": "2H", "quadrupole_coupling_size_MHz": 0.195, "highest_NQR_line_MHz": 0.148}, "H22": {"Vzz_1e21_V_per_m2": 2.64, "asymmetry": 0.01, "isotope": "2H", "quadrupole_coupling_size_MHz": 0.183, "highest_NQR_line_MHz": 0.138}, "I": {"Vzz_1e21_V_per_m2": -2.64, "asymmetry": 0.29, "Vzz_axis": "at 46° to the line to its nearest atom, an H", "isotope": "127I", "quadrupole_coupling_size_MHz": 43.9, "highest_NQR_line_MHz": 13.0}}}, "structure": {"cell": {"a": 7.056, "b": 12.43, "c": 9.113, "beta": 108.92}, "sites": [["Si", "2a", 0.0973, 0.0001, 0.147], ["C", "2a", 0.0474, 0.0758, 0.8196], ["C", "2a", 0.1081, 0.1425, 0.7194], ["C", "2a", 0.1434, 0.0799, 0.9825], ["C", "2a", 0.1496, 0.3601, 0.2022], ["C", "2a", 0.1735, 0.4914, 0.8657], ["C", "2a", 0.2063, 0.4805, 0.4764], ["C", "2a", 0.2247, 0.8662, 0.1624], ["C", "2a", 0.2179, 0.0709, 0.3356], ["C", "2a", 0.2643, 0.2148, 0.7767], ["C", "2a", 0.3044, 0.152, 0.0341], ["C", "2a", 0.3641, 0.2188, 0.9348], ["C", "2a", 0.386, 0.5619, 0.2583], ["P", "2a", 0.1692, 0.4946, 0.2738], ["H", "2a", 0.0212, 0.3226, 0.2244], ["H", "2a", 0.0315, 0.1405, 0.5956], ["H", "2a", 0.0773, 0.4388, 0.4912], ["H", "2a", 0.1333, 0.3555, 0.0799], ["H", "2a", 0.1393, 0.1453, 0.3438], ["H", "2a", 0.1759, 0.8163, 0.0585], ["H", "2a", 0.2056, 0.8213, 0.2599], ["H", "2a", 0.1774, 0.4448, 0.765], ["H", "2a", 0.2071, 0.0165, 0.4272], ["H", "2a", 0.231, 0.5584, 0.5352], ["H", "2a", 0.229, 0.5721, 0.8533], ["H", "2a", 0.2786, 0.4534, 0.9672], ["H", "2a", 0.2888, 0.3194, 0.2681], ["H", "2a", 0.3078, 0.2661, 0.6967], ["H", "2a", 0.3408, 0.431, 0.5229], ["H", "2a", 0.3763, 0.0898, 0.3601], ["H", "2a", 0.3638, 0.5861, 0.1392], ["H", "2a", 0.3853, 0.8813, 0.1887], ["H", "2a", 0.3874, 0.1584, 0.1567], ["H", "2a", 0.4092, 0.6336, 0.3314], ["H", "2a", 0.4888, 0.2733, 0.9839], ["H", "2a", 0.5158, 0.5085, 0.2989], ["I", "2a", 0.2798, 0.7907, 0.62]], "relaxed_in": "r²SCAN+rVV10", "starting_structure": "a measured one from the Crystallography Open Database"}, "ground_state": {"method": "r²SCAN+rVV10", "program": "dft", "energy_above_hull_meV_per_atom": 72, "magnetic_order": "none"}, "notes_on_the_results": {"notes": ["By Löwdin's projections, I's p orbital along the axis of Vzz holds 1.92 electrons, and the two across it 1.91 each on average. These counts move charge from anions to cations, so they compare only between sites with like neighbours, and to about 0.03 electron. In our tests an imbalance of under 0.2 electron followed the gradient poorly.", "Where the asymmetry is near 1, Vzz's sign and axis say little."]}, "run_times": {"this_property": ["r²SCAN+rVV10 single point with electric field gradients (74 atoms, 48 k-points): 19 s on 16 vCPUs (AMD EPYC).", "r²SCAN+rVV10 single point (74 atoms, 48 k-points): 2.4 min on 16 vCPUs (Intel Xeon).", "Together these used 43 vCPU-minutes."]}}